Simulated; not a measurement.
{"film": "amorphous In–Ga–Zn oxide (In:Ga:Zn = 2:3:1)", "defect": "one H in an oxygen vacancy", "method": "Plane-wave PAW DFT in VASP 6.6.1, with the potentials In_d, Ga_d_GW, Zn, O and H, at 450 eV, in a periodic amorphous cell of about 72 metal atoms, made self-consistent at the one k-point (¼, ¼, ¼). Each run begins with a rough one in PBEsol, which in a charged cell gives a BRMIX warning, as it starts from neutral atoms. Every run is a single point at a structure that r²SCAN relaxed in our DFT code, in a cell that a learned potential had quenched. A defect's structure is a minimum from a search about one site. It needn't be the lowest there, nor its charge the stable one. The cell has one defect for about 100 O, and a uniform background cancels any charge. Its O are matched to the perfect film's by the least movement, which also names any vacant site, and a distance from the defect is from the nearest of that site and its H. r²SCAN and LAK are meta-GGAs, and HSE06 is a screened hybrid. A quadrupole coupling, as NMR sees it, is C_Q = eQV_zz/h, where V_zz is the largest principal value in size of the electric field gradient at the nucleus, with the atoms at rest and no spin. η is that tensor's asymmetry, from 0 to 1, and near 1 the sign of C_Q means little. Q is 2.85783 for ²H, −25.58 for ¹⁷O, 772 for ¹¹⁵In, 107 for ⁷¹Ga and 122 for ⁶⁷Zn, in mb (Pyykkö, Mol. Phys. 116, 1328, 2018), the last good to 8%. The cores are frozen, so their polarisation is left out. The atoms described are any H, any hydroxyl's O, the nearest metal to any H on metal and, where electrons are trapped, the nearby metal or pair of metals whose spheres gain most s electrons in r²SCAN. Beside an H, those must also match the metals that hold the electrons in our DFT code. If that leaves no O or no metal, the most changed one is added, which is that within 4 Å whose 1s level the defect moves most, up or down. In, Ga and Zn count as bonded to O within 2.65, 2.35 and 2.5 Å, and to H within 2.45, 2.2 and 2.25, and H to O within 1.3.", "film's_making": "The film is modelled by 8 cubic, periodic and stoichiometric cells of 174 atoms, with no surface and no hydrogen of their own. A learned potential cooled each from a melt, at 10 K/ps from 1,900 to 700 K, at no pressure. r²SCAN relaxed the cells to zero pressure, though a cube keeps a shear stress of about 1 GPa, and aged them: it put a vacancy (neutral, and +2) or a proton at each O, or a hydride beside each metal atom, relaxed, undid that and relaxed again, and kept any form that was over 0.04 eV lower with no O–O or metal–metal bond. A wider search can still find lower ones. A sputtered or ALD film isn't made so, and its structure may differ.", "known_errors": "Against PySCF's r²SCAN with all electrons in 11 small molecules, the gradients at In, Ga and Zn were on average 10 to 12% too small with the usual potentials, and 2 to 4% with semicore ones, which free the next s and p shells. With either they were about 4% too small at O, and 3% too large at H. In four cells of amorphous InGaZnO₄, semicore potentials raised In's by 10%, Ga's by 9% and Zn's by 4%. No value here is corrected for that. In five defects' cells with the usual potentials, a cutoff of 600 eV or four k-points moved an element's in r²SCAN by under 1% on average. No larger cell was tried, and no second code has repeated a film.", "lab_check": "Against seven measured couplings of Zn, Ga and O in crystalline oxides and hydroxides, r²SCAN's median miss was 20%, which misses our bar of 15%, LAK's 20% and HSE06's 18%. r²SCAN's were 20 to 26% too small at three Ga, 43% at the one Zn, and up to 17% too large at three O. With semicore potentials, which we tried afterwards, its median miss was 18%. We found none at In or H, or in a film.", "series": "Quadrupole couplings: single H atoms in oxygen vacancies in amorphous In–Ga–Zn oxide (In:Ga:Zn = 2:3:1)", "cell": {"name": "cell 5, site 104", "atoms_with_no_defect": "In24 Ga36 Zn12 O102", "side_Å": 12.95, "film's_density_g/cm³": 5.81}, "charge": "+1", "hydrogen_is": "H on metal", "metals_about_the_vacant_site_in_the_perfect_film": "In2Ga2", "atoms_within_4_Å_of_the_defect_or_described_below,_by_their_numbers_in_this_cell,_xyz_in_Å": "the vacant site: -0.27 -0.10 0.15; H 173: 0.00 0.00 0.00; Ga 48: 1.59 0.20 -0.22; In 6: -2.02 0.96 -0.91; Ga 45: -1.13 -2.44 -0.33; O 146: -2.56 -1.10 -0.77; O 118: -1.62 -1.99 1.53; In 5: -1.27 0.85 2.53; O 96: 1.94 1.80 -1.03; O 131: 2.47 0.43 1.37; O 108: 2.44 -1.15 -1.16; O 105: -2.86 0.88 1.18; O 140: -0.88 2.81 -0.69; O 87: -1.02 0.90 -2.79; O 172: 0.58 -3.09 0.03; O 169: 0.13 -0.37 3.39; O 119: -0.63 -2.37 -2.19; O 137: -0.17 2.53 2.30; In 7: 0.51 2.44 -2.36; Ga 32: 1.83 0.09 3.04; Zn 65: 0.31 3.49 0.73; In 12: -3.60 -1.43 1.16; In 1: 1.44 -2.94 -1.93", "nuclei": [{"nucleus": "²H of atom 173", "is": "an H on metal", "neighbours_(and_how_many_O_each_metal_has)": "Ga at 1.62 Å (3 O), In at 2.42 Å (5 O); nearest O at 2.85 and 2.86 Å", "C_Q_MHz": {"r²SCAN": 0.066, "LAK": 0.069, "HSE06": 0.068}, "η": {"r²SCAN": 0.04, "LAK": 0.04, "HSE06": 0.04}}, {"nucleus": "¹⁷O of atom 105", "is": "the most changed O within 4 Å", "neighbours_(and_how_many_O_each_metal_has)": "Ga at 1.95 Å (4 O), In at 2.09 Å (4 O), In at 2.26 Å (5 O), In at 2.43 Å (6 O)", "from_the_defect_Å": 2.96, "in_the_perfect_film": "Ga at 1.90 Å (4 O), In at 2.11 Å (5 O), In at 2.27 Å (6 O), In at 2.41 Å (6 O)", "moved_from_there_Å": 0.06, "in_the_perfect_film_in_r²SCAN": {"C_Q_MHz": -2.95, "η": 0.87}, "C_Q_MHz": {"r²SCAN": 3.29, "LAK": 3.09, "HSE06": 3.41}, "η": {"r²SCAN": 0.65, "LAK": 0.66, "HSE06": 0.64}}, {"nucleus": "⁷¹Ga of atom 48", "is": "the nearest metal to an H on metal", "neighbours": "O at 1.83, 1.84 and 1.85 Å; H at 1.62 Å; nearest metal Ga at 3.19 Å", "from_the_defect_Å": 1.62, "in_the_perfect_film": "O at 1.84, 1.84, 1.85 and 1.87 Å; nearest metal Ga at 3.21 Å", "moved_from_there_Å": 0.07, "in_the_perfect_film_in_r²SCAN": {"C_Q_MHz": -4.7, "η": 0.87}, "C_Q_MHz": {"r²SCAN": 3.1, "LAK": 2.9, "HSE06": 3.1}, "η": {"r²SCAN": 0.71, "LAK": 0.64, "HSE06": 0.62}}], "other_atoms_within_4_Å": {"columns": "the atom (and its neighbours), its distance from the defect in Å, C_Q in MHz in the perfect film in r²SCAN, the same here in r²SCAN, LAK and HSE06, and η here in r²SCAN", "rows": ["In 6 (5 O and 1 H, was 6 O) 2.31 -135 167 168 175 0.95", "Ga 45 (5 O) 2.54 23.9 23.7 24.0 24.7 0.31", "O 146 (In3Ga) 2.67 0.89 -1.67 -1.54 -1.79 0.72", "O 118 (InGa2) 2.70 3.05 3.41 3.14 3.59 0.56", "In 5 (4 O, was 5 O) 2.75 -207 207 204 217 0.55", "O 96 (InGaZn, was InGaZn2) 2.85 3.22 5.22 4.90 5.41 0.41", "O 131 (Ga2Zn) 2.86 5.59 5.67 5.23 5.88 0.35", "O 108 (InGa2) 2.94 5.93 5.80 5.40 6.05 0.17", "O 140 (In3Zn) 3.02 -1.99 -2.83 -2.67 -2.91 0.14", "O 87 (In2GaZn) 3.10 -2.12 -2.29 -2.16 -2.34 0.85", "O 172 (In2Ga) 3.10 5.26 4.81 4.38 5.06 0.69", "O 169 (In2Ga) 3.27 5.26 5.58 5.22 5.80 0.27", "O 119 (InGaZn) 3.28 4.06 3.61 3.29 3.77 0.60", "O 137 (InGaZn) 3.40 4.84 4.64 4.29 4.86 0.32", "In 7 (6 O) 3.44 -257 -244 -242 -258 0.85", "Ga 32 (4 O) 3.55 -19.6 -17.5 -17.4 -18.2 0.69", "Zn 65 (4 O) 3.58 32.1 31.4 32.2 31.9 0.58", "In 12 (6 O) 3.72 -255 -265 -263 -279 0.62", "In 1 (6 O) 3.80 214 203 202 215 0.33"]}, "run_times": ["r²SCAN ground state, with core levels and field gradients, in VASP, 2 runs (174 atoms): 768 to 772 s each on 16 vCPUs (AMD EPYC, Intel Xeon).", "LAK ground state, with core levels and field gradients, in VASP (174 atoms): 947 s on 16 vCPUs (AMD EPYC).", "HSE06 ground state, with core levels and field gradients, in VASP (174 atoms): 3,416 s on 16 vCPUs (AMD EPYC)."]}